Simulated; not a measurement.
{"formula": "Y3Pd4In2", "space_group": "C2/m", "property": "relaxed structure and formation energy", "method": {"name": "r²SCAN", "program": "dft", "known_error": "On alloys and other crystals with few anions or none in our tests, it missed measured formation enthalpies by 0.05 eV per atom and volumes by 1.5% on average. Its competing phases and elements may have used any of our builds. Put on one zero, their energies agreed within 0.13 meV per atom in nine of ten, but about one magnetic run in fifty ended in another state."}, "notes": ["The hull is built from a list of measured and predicted phases of these elements, in the same method. Most of those were relaxed by a learned potential and then loosely by DFT, which in a few left the potential's cell as it was.", "In our tests the cohesive energies of 22 transition metals missed by 0.4 eV per atom on average, and a compound carries its elements' errors in proportion.", "The states at the Fermi level are averaged over about 0.1 eV.", "A label such as Y1 counts that element's sites, in the structure's order.", "The formation energy is relative to hcp Y (ferromagnetic in r²SCAN, unlike the real metal; the moments lower that metal by about 40 meV per Y atom), fcc Pd (ferromagnetic in r²SCAN, unlike the real metal; the moments lower that metal by about 10 meV per Pd atom) and tetragonal In.", "Our list of phases has no other structure of this formula, so none was compared."], "values": {"formation_energy_eV_per_atom": -0.833, "energy_above_hull_meV_per_atom": 74, "cohesive_energy_eV_per_atom": 4.56, "band_gap_eV": 0.0, "states_at_fermi_level_per_eV_per_atom": 0.59, "unenhanced_sommerfeld_coefficient_mJ_per_K2_per_mol_of_atoms": 1.38, "density_g_per_cm3": 7.9, "volume_Å3_per_atom": 21.53, "magnetic_order": "none", "dimensions_of_bonding": 3, "is_polar": false, "nearest_neighbours_Å": {"Pd–Pd": 2.71, "Pd–In": 2.73, "Y–Pd": 2.82}, "neighbours": {"Y1": "8 Pd (2 at 2.97, 4 at 3.09 and 2 at 3.42 Å) and 6 In (4 at 3.44 and 2 at 3.61 Å)", "Y2": "6 Pd at 2.82 to 3.17 Å, 4 In (1 at 3.24, 2 at 3.38 and 1 at 3.53 Å) and 1 Y at 3.27 Å", "Pd1": "2 Pd at 2.71 and 3.16 Å, 2 In at 2.77 Å and 6 Y at 2.82 to 3.42 Å", "Pd2": "3 In (1 at 2.73 and 2 at 2.75 Å), 4 Y (1 at 2.83, 1 at 2.97 and 2 at 3.09 Å) and 3 Pd (2 at 2.91 and 1 at 3.16 Å)", "In": "5 Pd (1 at 2.73, 2 at 2.75 and 2 at 2.77 Å) and 7 Y at 3.24 to 3.61 Å"}, "lowest_mixture_of_other_formulas": [{"formula": "YPdIn", "space_group": "P-62m", "share_of_atoms": 0.556, "formation_energy_eV_per_atom": -0.903, "structure_is_from": "the Materials Project"}, {"formula": "Y3Pd5", "space_group": "Cmcm", "share_of_atoms": 0.296, "formation_energy_eV_per_atom": -0.93, "structure_is_from": "Alexandria"}, {"formula": "YPd2In", "space_group": "P6_3/mmc", "share_of_atoms": 0.148, "formation_energy_eV_per_atom": -0.876, "structure_is_by_analogy": true}], "energy_above_that_mixture_meV_per_atom": 74}, "structure": {"cell": {"a": 9.621, "b": 4.508, "c": 8.946, "beta": 92.95}, "sites": [["Y", "2a", 0, 0, 0], ["Y", "4i", 0.3689, 0, 0.6095], ["Pd", "4i", 0.0777, 0, 0.6308], ["Pd", "4i", 0.2926, 0, 0.9105], ["In", "4i", 0.3279, 0, 0.2152]], "relaxed_in": "r²SCAN", "before_relaxation": {"source": "a guess, made by putting other elements into a known structure and scaling its cell", "space_group": "C2/m", "cell": {"a": 10.692, "b": 4.397, "c": 8.605, "beta": 98.93}, "sites": [["Y", "2a", 0, 0, 0], ["Y", "4i", 0.3768, 0, 0.6201], ["Pd", "4i", 0.0852, 0, 0.6396], ["Pd", "4i", 0.2571, 0, 0.9132], ["In", "4i", 0.3224, 0, 0.2113]]}}, "notes_on_the_results": {"notes": ["DFT reaches this structure both by itself and after a learned potential has taken the relaxation's first steps. No distortion of lower symmetry was looked for, except any that an order of spins or orbitals brings, so the crystal may be unstable against one.", "No lower state came from starting with parallel or opposed spins."]}, "run_times": {"relaxation_and_ground_state": ["The learned potential PET-MAD, first guess at the structure, which DFT may not use (9 atoms): 9 s on 4 vCPUs (AMD EPYC).", "r²SCAN single point, 8 runs (9 atoms): from 13 s (160 k-points, light settings) to 34 s (160 k-points, spin-polarised, light settings) on 4 vCPUs (AMD EPYC), summing to 3.0 min.", "r²SCAN single point, 4 runs: from 10 s to 16 s (both of those: 18 atoms, 80 k-points, spin-polarised, light settings) on 16 vCPUs (AMD EPYC), summing to 51 s.", "r²SCAN relaxation, 4 runs (9 atoms): from 3 s (80 k-points, 2 steps) to 21 s (450 k-points, 4 steps) on 16 vCPUs (AMD EPYC), summing to 47 s.", "r²SCAN single point with band energies (9 atoms, 240 k-points, bands at 324 k-points): 20 s on 16 vCPUs (AMD EPYC).", "Together these used 44 vCPU-minutes."]}}